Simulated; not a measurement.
{"series": "Au adatoms at a close-packed step of metals' fcc (100) faces", "what_changes": "the substrate's metal", "about": "These values are gathered from the members' own records, and the series may have further members that aren't given here. A pair of members is compared in the methods that have both. The methods disagree on it if two put it in opposite orders, each by more than any stated margin, and it's otherwise too close to tell if one is within that margin. Signs are counted likewise. A percentage is null where the mean size is within the margin. Agreement between methods doesn't show that they're right.", "quantities": [{"quantity": "barrier for hopping along the step's foot, in eV", "methods_and_checks": ["Plane-wave PAW in the DFT code. Sites and paths were searched on a learned potential that was corrected to each member's first method, and were converged in every semilocal one, while any hybrid's values are single points. The steps lie only four to six rows apart, and wider terraces weren't tried. That, the slab's thinness and its k-mesh can each move a small value by a large part of itself. A barrier for hopping is the highest saddle on the lowest route that was found from the adatom's lowest site to a copy of it, less that site's energy. Against 5 measured barriers along steps, r²SCAN+rVV10's median error is 35% (0.27 eV), and against 10 measured Ehrlich–Schwoebel barriers it is 0.15 eV (120% of their mean size), with 0.68 eV the worst. PBEsol's are 39% and 136%, and RPBE's 30% and 98%. Always guessing the median measured value would err by 18% and 0.05 eV (44%), so both miss our marks. It was noticed afterwards that one measured descent probably counts from a trap at the step's brink. Counted so, r²SCAN+rVV10's median error falls to 0.10 eV (85%), which still misses. Real steps have kinks, at which descent can be easier."], "members": [{"member": "Al(100)"}, {"member": "fcc Co(100)", "RPBE": 0.161, "r²SCAN+rVV10": 0.185}, {"member": "Ni(100)", "RPBE": 0.208, "r²SCAN+rVV10": 0.287}, {"member": "Cu(100)", "r²SCAN+rVV10": 0.33, "PBEsol": 0.337, "RPBE": 0.248}, {"member": "Rh(100)", "note": "Its own record lists a doubt.", "PBEsol": 0.418, "r²SCAN+rVV10": 0.39, "RPBE": 0.299}, {"member": "Pd(100)", "note": "Its own record lists a doubt.", "PBEsol": 0.428, "r²SCAN+rVV10": 0.416, "RPBE": 0.323}, {"member": "Ag(100)", "r²SCAN+rVV10": 0.375, "PBEsol": 0.395, "RPBE": 0.266}, {"member": "Ir(100)", "r²SCAN+rVV10": 0.416, "PBEsol": 0.457, "RPBE": 0.32}, {"member": "Pt(100)", "note": "Its own record lists a doubt.", "r²SCAN+rVV10": 0.423, "PBEsol": 0.458, "RPBE": 0.331}, {"member": "Au(100)", "r²SCAN+rVV10": 0.442, "PBEsol": 0.477, "RPBE": 0.332}]}, {"quantity": "energy at the step's foot, from the terrace, in eV", "methods_and_checks": ["Plane-wave PAW in the DFT code. Sites and paths were searched on a learned potential that was corrected to each member's first method, and were converged in every semilocal one, while any hybrid's values are single points. The steps lie only four to six rows apart, and wider terraces weren't tried. That, the slab's thinness and its k-mesh can each move a small value by a large part of itself. It is negative where the step's foot binds the adatom more strongly than the terrace does. It wasn't checked against measurements."], "members": [{"member": "Al(100)", "r²SCAN+rVV10": -0.21}, {"member": "fcc Co(100)", "RPBE": -0.181, "r²SCAN+rVV10": -0.479}, {"member": "Ni(100)", "RPBE": -0.206, "r²SCAN+rVV10": -0.242}, {"member": "Cu(100)", "r²SCAN+rVV10": -0.365, "PBEsol": -0.361, "RPBE": -0.198}, {"member": "Rh(100)", "note": "Its own record lists a doubt.", "PBEsol": -0.298, "r²SCAN+rVV10": -0.271, "RPBE": -0.146}, {"member": "Pd(100)", "note": "Its own record lists a doubt.", "PBEsol": -0.316, "r²SCAN+rVV10": -0.332, "RPBE": -0.186}, {"member": "Ag(100)", "r²SCAN+rVV10": -0.293, "PBEsol": -0.278, "RPBE": -0.121}, {"member": "Ir(100)", "r²SCAN+rVV10": -0.174, "PBEsol": -0.192, "RPBE": -0.036}, {"member": "Pt(100)", "note": "Its own record lists a doubt.", "r²SCAN+rVV10": -0.117, "PBEsol": -0.114, "RPBE": -0.01}, {"member": "Au(100)", "r²SCAN+rVV10": -0.195, "PBEsol": -0.184, "RPBE": -0.054}], "agreement": {"margin": 0.02, "RPBE against r²SCAN+rVV10": {"on_each_member's_sign": {"agree": 8, "disagree": 0, "too_close_to_tell": 1}, "on_each_pair's_order": {"agree": 26, "disagree": 4, "too_close_to_tell": 6}, "mean_difference": 0.148, "mean_absolute_difference_as_percent_of_the_mean_size": 53.9, "mean_absolute_difference_in_changes_between_members_as_percent_of_their_mean_size": 56.9}, "PBEsol against r²SCAN+rVV10": {"on_each_member's_sign": {"agree": 7, "disagree": 0}, "on_each_pair's_order": {"agree": 18, "disagree": 0, "too_close_to_tell": 3}, "mean_difference": 0.000571, "mean_absolute_difference_as_percent_of_the_mean_size": 5.4, "mean_absolute_difference_in_changes_between_members_as_percent_of_their_mean_size": 17.5}}}, {"quantity": "adsorption energy at the step's foot, in eV", "methods_and_checks": ["Plane-wave PAW in the DFT code. Sites and paths were searched on a learned potential that was corrected to each member's first method, and were converged in every semilocal one, while any hybrid's values are single points. The steps lie only four to six rows apart, and wider terraces weren't tried. That, the slab's thinness and its k-mesh can each move a small value by a large part of itself. An adsorption energy is from the clean slab and the free atom, and is negative where the atom binds. Against 26 measured adsorption energies of metal atoms, nearly all on metals, r²SCAN+rVV10's median error is 26% (0.53 eV; always guessing the measured median gives 15%), and it binds too strongly in 21. That misses our mark of 10%."], "members": [{"member": "Al(100)", "r²SCAN+rVV10": -4.468, "PBEsol": -4.529, "RPBE": -3.386}, {"member": "fcc Co(100)", "RPBE": -3.04, "r²SCAN+rVV10": -4.195}, {"member": "Ni(100)", "RPBE": -3.023, "r²SCAN+rVV10": -4.223}, {"member": "Cu(100)", "r²SCAN+rVV10": -4.151, "PBEsol": -4.022, "RPBE": -2.897}, {"member": "Rh(100)", "note": "Its own record lists a doubt.", "PBEsol": -4.146, "r²SCAN+rVV10": -4.217, "RPBE": -2.956}, {"member": "Pd(100)", "note": "Its own record lists a doubt.", "PBEsol": -3.921, "r²SCAN+rVV10": -4.007, "RPBE": -2.742}, {"member": "Ag(100)", "r²SCAN+rVV10": -3.754, "PBEsol": -3.604, "RPBE": -2.482}, {"member": "Ir(100)", "r²SCAN+rVV10": -4.311, "PBEsol": -4.24, "RPBE": -3.008}, {"member": "Pt(100)", "note": "Its own record lists a doubt.", "r²SCAN+rVV10": -4.002, "PBEsol": -3.916, "RPBE": -2.72}, {"member": "Au(100)", "r²SCAN+rVV10": -3.611, "PBEsol": -3.524, "RPBE": -2.337}], "agreement": {"margin": 0.02, "all methods": {"on_each_member's_sign": {"agree": 10, "disagree": 0}, "on_each_pair's_order": {"agree": 39, "disagree": 2, "too_close_to_tell": 4}}, "RPBE against r²SCAN+rVV10": {"on_each_member's_sign": {"agree": 10, "disagree": 0}, "on_each_pair's_order": {"agree": 39, "disagree": 2, "too_close_to_tell": 4}, "mean_difference": 1.23, "mean_absolute_difference_as_percent_of_the_mean_size": 30.2, "mean_absolute_difference_in_changes_between_members_as_percent_of_their_mean_size": 24.7}, "PBEsol against r²SCAN+rVV10": {"on_each_member's_sign": {"agree": 8, "disagree": 0}, "on_each_pair's_order": {"agree": 27, "disagree": 0, "too_close_to_tell": 1}, "mean_difference": 0.0774, "mean_absolute_difference_as_percent_of_the_mean_size": 2.3, "mean_absolute_difference_in_changes_between_members_as_percent_of_their_mean_size": 19.0}}}, {"quantity": "Ehrlich–Schwoebel barrier, by a hop, in eV", "methods_and_checks": ["Plane-wave PAW in the DFT code. Sites and paths were searched on a learned potential that was corrected to each member's first method, and were converged in every semilocal one, while any hybrid's values are single points. The steps lie only four to six rows apart, and wider terraces weren't tried. That, the slab's thinness and its k-mesh can each move a small value by a large part of itself. An Ehrlich–Schwoebel barrier is the descent's saddle less that of the terrace's hop. Against 5 measured barriers along steps, r²SCAN+rVV10's median error is 35% (0.27 eV), and against 10 measured Ehrlich–Schwoebel barriers it is 0.15 eV (120% of their mean size), with 0.68 eV the worst. PBEsol's are 39% and 136%, and RPBE's 30% and 98%. Always guessing the median measured value would err by 18% and 0.05 eV (44%), so both miss our marks. It was noticed afterwards that one measured descent probably counts from a trap at the step's brink. Counted so, r²SCAN+rVV10's median error falls to 0.10 eV (85%), which still misses. Real steps have kinks, at which descent can be easier."], "members": [{"member": "fcc Co(100)", "RPBE": 0.1, "r²SCAN+rVV10": 0.12}, {"member": "Ni(100)", "RPBE": 0.052, "r²SCAN+rVV10": 0.368}, {"member": "Cu(100)", "r²SCAN+rVV10": 0.266, "PBEsol": 0.245, "RPBE": 0.126}, {"member": "Rh(100)", "note": "Its own record lists a doubt.", "PBEsol": 0.142, "r²SCAN+rVV10": 0.208, "RPBE": 0.066}, {"member": "Pd(100)", "note": "Its own record lists a doubt.", "PBEsol": 0.124, "r²SCAN+rVV10": 0.228, "RPBE": 0.08}, {"member": "Ag(100)", "r²SCAN+rVV10": 0.229, "PBEsol": 0.179, "RPBE": 0.066}, {"member": "Ir(100)", "r²SCAN+rVV10": 0.089, "PBEsol": 0.055, "RPBE": 0.027}, {"member": "Pt(100)", "note": "Its own record lists a doubt.", "r²SCAN+rVV10": 0.006, "PBEsol": -0.038, "RPBE": -0.09}, {"member": "Au(100)", "r²SCAN+rVV10": 0.128, "PBEsol": 0.083, "RPBE": 0.002}], "agreement": {"margin": 0.02, "r²SCAN+rVV10 against RPBE": {"on_each_member's_sign": {"agree": 7, "disagree": 0, "too_close_to_tell": 2}, "on_each_pair's_order": {"agree": 23, "disagree": 6, "too_close_to_tell": 7}, "mean_difference": 0.135, "mean_absolute_difference_as_percent_of_the_mean_size": 199.2, "mean_absolute_difference_in_changes_between_members_as_percent_of_their_mean_size": 125.7}, "PBEsol against RPBE": {"on_each_member's_sign": {"agree": 6, "disagree": 0, "too_close_to_tell": 1}, "on_each_pair's_order": {"agree": 17, "disagree": 1, "too_close_to_tell": 3}, "mean_difference": 0.0733, "mean_absolute_difference_as_percent_of_the_mean_size": 112.3, "mean_absolute_difference_in_changes_between_members_as_percent_of_their_mean_size": 52.2}}}, {"quantity": "Ehrlich–Schwoebel barrier, by exchange, in eV", "methods_and_checks": ["Plane-wave PAW in the DFT code. Sites and paths were searched on a learned potential that was corrected to each member's first method, and were converged in every semilocal one, while any hybrid's values are single points. The steps lie only four to six rows apart, and wider terraces weren't tried. That, the slab's thinness and its k-mesh can each move a small value by a large part of itself. An Ehrlich–Schwoebel barrier is the descent's saddle less that of the terrace's hop. Against 5 measured barriers along steps, r²SCAN+rVV10's median error is 35% (0.27 eV), and against 10 measured Ehrlich–Schwoebel barriers it is 0.15 eV (120% of their mean size), with 0.68 eV the worst. PBEsol's are 39% and 136%, and RPBE's 30% and 98%. Always guessing the median measured value would err by 18% and 0.05 eV (44%), so both miss our marks. It was noticed afterwards that one measured descent probably counts from a trap at the step's brink. Counted so, r²SCAN+rVV10's median error falls to 0.10 eV (85%), which still misses. Real steps have kinks, at which descent can be easier."], "members": [{"member": "fcc Co(100)", "RPBE": 0.59, "r²SCAN+rVV10": 0.372}, {"member": "Ni(100)", "RPBE": 0.502, "r²SCAN+rVV10": 0.464}, {"member": "Cu(100)", "r²SCAN+rVV10": 0.166, "PBEsol": 0.157, "RPBE": 0.254}, {"member": "Pd(100)", "note": "Its own record lists a doubt.", "PBEsol": 0.3, "r²SCAN+rVV10": 0.295, "RPBE": 0.364}, {"member": "Ag(100)", "r²SCAN+rVV10": -0.068, "PBEsol": -0.047, "RPBE": 0.066}, {"member": "Pt(100)", "note": "Its own record lists a doubt.", "r²SCAN+rVV10": 0.563, "PBEsol": 0.618, "RPBE": 0.638}, {"member": "Au(100)", "r²SCAN+rVV10": -0.154, "PBEsol": -0.118, "RPBE": -0.028}], "agreement": {"margin": 0.02, "r²SCAN+rVV10 against RPBE": {"on_each_member's_sign": {"agree": 6, "disagree": 1}, "on_each_pair's_order": {"agree": 20, "disagree": 1}, "mean_difference": -0.107, "mean_absolute_difference_as_percent_of_the_mean_size": 30.6, "mean_absolute_difference_in_changes_between_members_as_percent_of_their_mean_size": 21.9}, "PBEsol against RPBE": {"on_each_member's_sign": {"agree": 4, "disagree": 1}, "on_each_pair's_order": {"agree": 10, "disagree": 0}, "mean_difference": -0.0768, "mean_absolute_difference_as_percent_of_the_mean_size": 28.4, "mean_absolute_difference_in_changes_between_members_as_percent_of_their_mean_size": 13.4}}}]}